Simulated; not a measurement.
{"formula": "NaAg2TcBr8", "space_group": "P2/m", "property": "one free layer's structure and bands, and the energy to peel it off the crystal", "method": {"name": "r²SCAN+rVV10", "program": "dft", "known_error": "Layers with moments or a Hubbard U are all but untested against measurement, and in our tests of r²SCAN+rVV10 on others its exfoliation energies lay within the wide scatter of measurements for three crystals and 35% under the one measurement for a fourth, and of gapless layers only graphene has been compared, whose work function it put 0.3 eV too low."}, "notes": ["The layer's values leave out spin–orbit coupling.", "The free layer keeps the order of spins that it has within the crystal, though the crystal as a whole is antiferromagnetic, and no other was tried.", "Without a Hubbard U, r²SCAN can turn an insulating oxide or halide with moments into a metal, so the real layer may have a gap.", "The shortest contact between the crystal's layers is Br–Br.", "The layer was relaxed with about 14 Å of vacuum between its images, keeping its symmetry, and wasn't tested for distortions or unstable vibrations. Its cell is converged to about 0.3% by its stress, with any steps made between relaxations in fixed cells.", "The space group and the ground state are the bulk crystal's, as are the sizes of the errors in the later notes, though their warnings about the method hold for the layer too.", "The remaining notes are on the crystal's structure and ground state.", "Without a U, r²SCAN+rVV10 can turn an insulating oxide or halide with moments into a metal.", "r²SCAN+rVV10 can give a metal moments that are too large, or that the real one lacks, and can choose the wrong order."], "structure": {"free_layer": {"layer_group_in_its_standard_setting": "p2/m11", "cell": {"a": 6.857, "b": 7.956, "gamma": 90.0}, "columns": ["element", "x", "y", "height_Å", "moment_within_its_sphere_μB"], "atoms": [["Na", 0.0, 0.5, 0.0, 0.01], ["Ag", 0.5, 0.2705, 0.0, -0.16], ["Ag", 0.5, 0.7295, 0.0, -0.16], ["Tc", 0.0, 0.0, 0.0, 2.14], ["Br", 0.6465, 0.5, -1.619, -0.15], ["Br", 0.1336, 0.2183, -1.569, 0.04], ["Br", 0.1336, 0.7817, -1.569, 0.04], ["Br", 0.6822, 0.0, -1.309, -0.06], ["Br", 0.3178, 0.0, 1.309, -0.06], ["Br", 0.8664, 0.2183, 1.569, 0.04], ["Br", 0.8664, 0.7817, 1.569, 0.04], ["Br", 0.3535, 0.5, 1.619, -0.15]], "relaxed_in": "r²SCAN+rVV10"}, "bulk_crystal": {"cell": {"a": 6.857, "b": 7.956, "c": 6.59, "beta": 114.29}, "sites": [["Na", "1a", 0, 0, 0], ["Ag", "2j", 0.5, 0.2279, 0], ["Tc", "1b", 0, 0.5, 0], ["Br", "2m", 0.2436, 0, 0.7277], ["Br", "2n", 0.2301, 0.5, 0.781], ["Br", "4o", 0.237, 0.2812, 0.2596]], "relaxed_in": "r²SCAN+rVV10", "starting_structure": "a calculated one from the Alexandria database"}}, "values": {"exfoliation_energy_meV_per_Å2": 14.6, "exfoliation_energy_meV_per_atom": 67, "layer_band_gap_eV": 0.0, "layer_states_at_fermi_level_per_eV_per_atom": 0.32, "layer_gap_of_one_spin_eV": 1.11, "layer_work_function_eV": 6.5, "layer_magnetic_order": "ferromagnetic", "layer_net_moment_μB_per_formula_unit": 2.0, "layer_thickness_between_outermost_nuclei_Å": 3.24, "layer_strain_when_freed_percent": 0.0, "layer_spacing_in_the_crystal_Å": 6.01, "shortest_contact_between_layers_Å": 3.45}, "ground_state": {"method": "r²SCAN+rVV10", "program": "dft", "energy_above_hull_meV_per_atom": 11, "magnetic_order": "antiferromagnetic"}, "notes_on_the_results": {"notes": ["The layer is a half-metal, whose Fermi level lies in the gap of one spin.", "The remaining notes are on the crystal's structure and ground state.", "The ground state's Fermi level lies about 0.2 eV below a gap of about 0.7 eV, with 2 holes between them for every 24 atoms."]}, "run_times": {"this_property": ["r²SCAN+rVV10 single point, 12 runs (spin-polarised): from 35 s (12 atoms, 56 k-points, cell with vacuum) to 6.4 min (24 atoms, 336 k-points) on 16 vCPUs, summing to 40 min.", "r²SCAN+rVV10 relaxation in a fixed cell, 3 runs (12 atoms, 56 k-points, spin-polarised, cell with vacuum, 6 steps): 62 s to 2.1 min each on 16 vCPUs (Intel Xeon), summing to 4.3 min.", "r²SCAN+rVV10 single point with band energies, 3 runs (12 atoms, 56 k-points, spin-polarised, cell with vacuum): from 61 s (bands at 94 k-points) to 2.1 min (bands at 92 k-points) on 16 vCPUs (Intel Xeon), summing to 4.3 min.", "Together these used 13 vCPU-hours."]}}